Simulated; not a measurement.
{"formula": "C9H7NO2", "space_group": "P2_1", "property": "spin–orbit splittings at the band edges", "method": {"name": "r²SCAN with spin–orbit coupling", "program": "dft", "known_error": "In our tests on 11 semiconductors with no atom heavier than tellurium, r²SCAN's split-off energies were typically 5% under the measured ones (in Carrier and Wei, arXiv:cond-mat/0403409), while its gaps are usually too narrow, and its spin splittings have had only one test against measurement (Sakano et al., arXiv:1205.3005)."}, "notes": ["The bands, and so the gap, were made self-consistent with spin–orbit coupling, with no atom moved.", "Coordinates of k are in the reciprocal axes of the conventional cell.", "The remaining notes are on the crystal's structure and ground state.", "In a crystal of molecules, the gap in r²SCAN+rVV10 was typically 35 to 45% narrower than by G₀W₀ in our tests."], "caution": "The crystal's structure or ground state is in some doubt; see the notes after the results.", "values": {"r²SCAN_gap_without_the_coupling_eV": 2.89, "r²SCAN_gap_with_the_coupling_eV": 2.89, "valence_top_at": "near k = (0, 0.33, 0.5)", "conduction_bottom_at": "near k = (0, 0.46, 0.47)", "valence_spin_splitting_meV": 0, "conduction_spin_splitting_meV": 0}, "structure": {"cell": {"a": 3.738, "b": 7.856, "c": 12.067, "beta": 96}, "sites": [["C", "2a", -0.0073, 0, 0.2151], ["C", "2a", -0.0139, 0.101, 0.3103], ["C", "2a", 0.1402, 0.5368, 0.5934], ["C", "2a", 0.1308, 0.3348, 0.7789], ["C", "2a", 0.1673, 0.1985, 0.8641], ["C", "2a", 0.2669, 0.37, 0.5884], ["C", "2a", 0.26, 0.2713, 0.6827], ["C", "2a", 0.3918, 0.0955, 0.7062], ["C", "2a", 0.445, 0.9102, 0.8774], ["H", "2a", 0.0874, 0.0487, 0.1392], ["H", "2a", 0.0812, 0.2316, 0.3102], ["H", "2a", 0.1447, 0.6172, 0.5207], ["H", "2a", 0.2239, 0.8512, 0.9152], ["H", "2a", 0.3715, 0.3232, 0.5138], ["H", "2a", 0.3454, 0.4443, 0.0567], ["H", "2a", 0.4485, 0.3216, 0.1801], ["O", "2a", 0.0812, 0.1979, 0.9586], ["O", "2a", 0.462, 0.4982, 0.3531], ["N", "2a", 0.3254, 0.0609, 0.8155]], "relaxed_in": "r²SCAN+rVV10", "starting_structure": "a measured one from the Crystallography Open Database"}, "ground_state": {"method": "r²SCAN+rVV10", "program": "dft", "energy_above_hull_meV_per_atom": 189, "magnetic_order": "none"}, "notes_on_the_results": {"notes": ["Without the coupling, neither edge is a threefold level that lies clear of the other bands, so no split-off energy is given.", "Spins at the valence edge: the band's two branches lie within 1 meV of each other. The edge lies 0.133 Å⁻¹ from the zone-boundary point k = (0, 0.5, 0.5), where time reversal makes them meet, and 9.4 meV higher than the band there. That is more than the splitting, so the edge has been moved by something else, and no linear coefficient describes it.", "Spins at the conduction edge: the band's two branches lie within 1 meV of each other. The edge lies 0.036 Å⁻¹ from the zone-boundary point k = (0, 0.5, 0.5), where time reversal makes them meet, and 1.8 meV lower than the band there. That is more than the splitting, so the edge has been moved by something else, and no linear coefficient describes it.", "The remaining notes are on the crystal's structure and ground state.", "Its volume ends 11% smaller and its cell's a ends 7% shorter than in the measured structure from which it began. The calculation leaves out thermal and zero-point expansion."]}, "run_times": {"this_property": ["r²SCAN single point (38 atoms, 24 k-points): 25 s on 4 vCPUs (Intel Xeon).", "r²SCAN single point (38 atoms, 120 k-points): 25 s on 16 vCPUs (Intel Xeon).", "r²SCAN single point with band energies, 2 runs (38 atoms, 24 k-points): 19 s (bands at 89 k-points) and 23 s (bands at 21 k-points) on 16 vCPUs (Intel Xeon).", "r²SCAN+SOC single point with band energies (38 atoms, 24 k-points, with a search for the band edges over many further k-points): 98 s on 16 vCPUs (Intel Xeon).", "Together these used 46 vCPU-minutes."]}}